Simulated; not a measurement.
{"film": "amorphous Ga–Zn oxide (Ga:Zn = 1:2)", "defect": "an oxygen vacancy", "method": "Plane-wave PAW DFT in VASP 6.6.1, with the potentials In_d, Ga_d_GW, Zn, O and H, at 450 eV, in a periodic amorphous cell of about 72 metal atoms, made self-consistent at the one k-point (¼, ¼, ¼). Each run begins with a rough one in PBEsol, which in a charged cell gives a BRMIX warning, as it starts from neutral atoms. Every run is a single point at a structure that r²SCAN relaxed in our DFT code, in a cell that a learned potential had quenched. A defect's structure is a minimum from a search about one site. It needn't be the lowest there, nor its charge the stable one. The cell has one defect for about 100 O, and a uniform background cancels any charge. Its O are matched to the perfect film's by the least movement, which also names any vacant site, and a distance from the defect is from the nearest of that site and its H. r²SCAN and LAK are meta-GGAs, and HSE06 is a screened hybrid. A hyperfine coupling, as ESR or ENDOR sees it, is between the cell's one unpaired electron and a nucleus, with the atoms at rest, scalar relativity and no spin–orbit coupling. It has an isotropic (Fermi contact) part and a dipolar one, and its principal values include both. The core's polarisation is included for O, and left out for the metals. The nuclear g-factors are 5.586 for ¹H, −0.758 for ¹⁷O, 1.231 for ¹¹⁵In, 1.344 for ⁶⁹Ga and 0.350 for ⁶⁷Zn, from PySCF's table. An atom's spin is that within its own sphere, so the atoms' spins add up to less than one, and H's small sphere holds only about 37% of a neutral H atom's. The spread is the share of the atoms over which the spin lies, by the participation ratio of their spins' sizes. The pattern's standard deviation is that in field of all the ESR lines together, resolved splittings included, from the couplings of all the cell's In, Ga and H, taken as those isotopes, over all directions, at a g of 2 and in a much greater field. It isn't one line's width, and where one nucleus gives most of it, ESR may see separate lines. In, Ga and Zn count as bonded to O within 2.65, 2.35 and 2.5 Å, and to H within 2.45, 2.2 and 2.25, and H to O within 1.3.", "film's_making": "The film is modelled by 7 cubic, periodic and stoichiometric cells of 156 atoms, with no surface and no hydrogen of their own. A learned potential cooled each from a melt, at 30 K/ps from 1,900 to 700 K, at no pressure. Most compositions were cooled more slowly, but those like this one then tend to crystallise. 1 more of this film's cells was dropped for beginning to crystallise. r²SCAN relaxed the cells to zero pressure, though a cube keeps a shear stress of about 1 GPa, and aged them: it put a vacancy (neutral, and +2) or a proton at each O, or a hydride beside each metal atom, relaxed, undid that and relaxed again, and kept any form that was over 0.04 eV lower with no O–O or metal–metal bond. A wider search can still find lower ones. A sputtered or ALD film isn't made so, and its structure may differ.", "known_errors": "Such a form is almost never the stable one, and many sites have none. Of about 2,100, 99% lay over the mean of the two neighbouring charges in HSE06, and a neutral H atom by 1.7 to 3.2 eV. In eight small radicals in r²SCAN, each element's largest principal values were on average within 3% of those of PySCF with all electrons. In another, whose spin lies in a p orbital of O, r²SCAN's isotropic part there was 50% too large, and HSE06's 4%. At a Zn with spin in its d shell, the core's term that is left out can exceed the isotropic coupling. In six defects' cells in r²SCAN, four k-points moved the largest isotropic coupling by at most 3%, though in three the gap closed, so a larger cell, which wasn't tried, might not hold the electron so. LAK's and HSE06's values are at r²SCAN's structure, and would differ at their own. No second code has repeated a film.", "lab_check": "Against the largest principal values at ten nuclei, of interstitial Zn in ZnSe, H in CaF₂, muonium in MgO and the radicals ZnH, GaO and InO, HSE06's median miss was 5%, with eight within 30%, which passes our bars of 15% and three quarters. r²SCAN's was 5%, and LAK's 6%. But the only Ga and In among them, in GaO and InO, were 46 and 68% too small in HSE06, 30 and 44% in r²SCAN, and 10 and 12% in LAK. We found no measured coupling of a vacancy, or in a film.", "series": "Hyperfine couplings: oxygen vacancies in amorphous Ga–Zn oxide (Ga:Zn = 1:2)", "cell": {"name": "cell 2, site 108", "atoms_with_no_defect": "Ga24 Zn48 O84", "side_Å": 12.45, "film's_density_g/cm³": 5.14}, "charge": "+1", "metals_about_the_vacant_site_in_the_perfect_film": "Ga2Zn2", "atoms_within_4_Å_of_the_defect_or_described_below,_by_their_numbers_in_this_cell,_xyz_in_Å": "the vacant site: 0.00 0.00 0.00; Ga 17: 1.02 1.38 -0.19; Zn 33: -2.23 -0.83 0.01; O 88: -2.19 1.09 0.04; O 118: 2.61 0.37 -0.29; O 97: -1.24 -1.41 1.90; Zn 52: 0.52 -2.42 -1.14; Ga 22: 0.22 -0.33 2.90; O 145: -1.41 -2.36 -1.33; O 131: 1.01 -2.85 0.65; O 132: -0.46 1.40 2.74; O 146: 1.13 2.31 -1.79; O 106: 1.49 -1.44 -2.48; O 90: 1.89 -0.75 2.53; Zn 34: -1.81 2.40 1.34; O 112: 1.43 2.81 1.06; O 135: -1.49 1.12 -2.98; Ga 6: 3.04 -0.63 -1.74; Ga 11: -0.58 -3.19 1.49; Zn 68: -2.69 1.87 -1.68; Zn 48: 3.40 0.07 1.45; Ga 19: -0.02 2.18 -3.20; Zn 47: 2.64 3.56 -1.98; Zn 54: -1.79 1.75 4.30", "about_this_form": ["In r²SCAN this form's highest filled level lies over the conduction edge or within 0.6 eV of it, so in a larger cell the band may take its electrons."], "electrons": "one more than O²⁻, OH⁻, H⁻ and H₂ need", "energy_over_the_mean_of_the_two_neighbouring_charges'_forms_in_HSE06_in_dft,_which_is_positive_if_this_form_is_never_the_stable_one_eV": 0.1, "spin's_spread": {"r²SCAN": 0.026, "LAK": 0.026, "HSE06": 0.021}, "atom_with_the_most_spin_in_its_sphere": {"r²SCAN": "Ga 17", "LAK": "Ga 17", "HSE06": "Ga 17"}, "nuclei,_which_are_any_H_and_the_atoms_with_the_most_spin_or_contact_density": [{"nucleus": "⁶⁹Ga of atom 17", "neighbours": "O at 1.86, 1.88 and 1.94 Å; nearest metal Zn at 3.17 Å", "from_the_defect_Å": 1.72, "in_the_perfect_film": "O at 1.81, 1.84, 1.87 and 1.89 Å; nearest metal Ga at 3.00 Å", "moved_from_there_Å": 0.3, "spin_in_s,_p_and_d": {"r²SCAN": "0.181 0.119 -0.003", "LAK": "0.190 0.118 -0.005", "HSE06": "0.193 0.123 0.000"}, "isotropic_coupling_MHz": {"r²SCAN": 3578, "LAK": 3832, "HSE06": 3778}, "principal_values_MHz": {"r²SCAN": [3506, 3507, 3722], "LAK": [3753, 3755, 3987], "HSE06": [3701, 3702, 3931]}}, {"nucleus": "¹⁷O of atom 118", "neighbours_(and_how_many_O_each_metal_has)": "Ga at 1.81 Å (4 O), Ga at 1.88 Å (3 O), Zn at 1.93 Å (4 O)", "from_the_defect_Å": 2.65, "in_the_perfect_film": "Ga at 1.82 Å (4 O), Ga at 1.84 Å (4 O), Zn at 1.95 Å (4 O)", "moved_from_there_Å": 0.28, "spin_in_s,_p_and_d": {"r²SCAN": "0.008 0.058 0.000", "LAK": "0.008 0.062 0.000", "HSE06": "0.009 0.058 0.000"}, "isotropic_coupling_MHz": {"r²SCAN": -76, "LAK": -78, "HSE06": -79}, "principal_values_MHz": {"r²SCAN": [-64, -65, -100], "LAK": [-66, -66, -101], "HSE06": [-67, -67, -103]}}, {"nucleus": "¹⁷O of atom 88", "neighbours_(and_how_many_O_each_metal_has)": "Zn at 1.89 Å (4 O), Zn at 1.92 Å (4 O), Zn at 1.95 Å (4 O)", "from_the_defect_Å": 2.45, "in_the_perfect_film": "Ga at 1.86 Å (4 O), Zn at 1.88 Å (4 O), Zn at 2.00 Å (4 O)", "moved_from_there_Å": 0.82, "spin_in_s,_p_and_d": {"r²SCAN": "0.005 0.051 0.000", "LAK": "0.006 0.056 0.000", "HSE06": "0.005 0.044 0.000"}, "isotropic_coupling_MHz": {"r²SCAN": -45.0, "LAK": -48.8, "HSE06": -43.2}, "principal_values_MHz": {"r²SCAN": [-35.1, -35.2, -64.7], "LAK": [-38.7, -39.0, -68.8], "HSE06": [-34.1, -34.4, -61.2]}}, {"nucleus": "⁶⁷Zn of atom 47", "neighbours": "O at 1.89, 1.95, 1.97 and 2.08 Å; nearest metal Ga at 3.04 Å", "from_the_defect_Å": 4.85, "in_the_perfect_film": "O at 1.88, 1.96, 1.98 and 2.04 Å; nearest metal Ga at 2.93 Å", "moved_from_there_Å": 0.07, "spin_in_s,_p_and_d": {"r²SCAN": "0.003 0.002 0.002", "LAK": "0.003 0.002 0.002", "HSE06": "0.003 0.002 0.001"}, "isotropic_coupling_MHz": {"r²SCAN": 12.3, "LAK": 11.4, "HSE06": 11.1}, "principal_values_MHz": {"r²SCAN": [11.5, 12.1, 13.3], "LAK": [10.6, 11.2, 12.5], "HSE06": [10.4, 10.8, 12.1]}}, {"nucleus": "⁶⁹Ga of atom 6", "neighbours": "O at 1.79, 1.81, 1.85 and 1.91 Å; nearest metal Zn at 2.78 Å", "from_the_defect_Å": 3.56, "in_the_perfect_film": "O at 1.79, 1.82, 1.83 and 1.92 Å; nearest metal Zn at 2.79 Å", "moved_from_there_Å": 0.23, "spin_in_s,_p_and_d": {"r²SCAN": "0.002 0.001 0.001", "LAK": "0.001 0.001 0.001", "HSE06": "0.001 0.001 0.001"}, "isotropic_coupling_MHz": {"r²SCAN": 31.1, "LAK": 23.3, "HSE06": 27.8}, "principal_values_MHz": {"r²SCAN": [29.1, 29.9, 34.2], "LAK": [21.2, 22.0, 26.6], "HSE06": [25.8, 26.6, 30.9]}}, {"nucleus": "⁶⁷Zn of atom 54", "neighbours": "O at 1.90, 1.95, 2.02 and 2.08 Å; nearest metal Zn at 2.99 Å", "from_the_defect_Å": 4.97, "in_the_perfect_film": "O at 1.92, 1.93, 2.03 and 2.09 Å; nearest metal Zn at 3.00 Å", "moved_from_there_Å": 0.13, "spin_in_s,_p_and_d": {"r²SCAN": "0.001 0.001 0.001", "LAK": "0.001 0.001 0.001", "HSE06": "0.001 0.001 0.000"}, "isotropic_coupling_MHz": {"r²SCAN": 4.7, "LAK": 3.9, "HSE06": 3.8}, "principal_values_MHz": {"r²SCAN": [4.3, 4.6, 5.0], "LAK": [3.6, 3.8, 4.3], "HSE06": [3.6, 3.7, 4.2]}}], "ESR_pattern's_standard_deviation_mT": {"whole": {"r²SCAN": 143.0, "LAK": 153.1, "HSE06": 151.0}, "without_the_nucleus_that_adds_most": {"r²SCAN": 1.6, "LAK": 1.3, "HSE06": 1.4}}, "run_times": ["r²SCAN single point with spin, and hyperfine couplings, in VASP (155 atoms): 1,467 s on 16 vCPUs (AMD EPYC).", "LAK single point with spin, and hyperfine couplings, in VASP (155 atoms): 1,326 s on 16 vCPUs (Intel Xeon).", "HSE06 single point with spin, and hyperfine couplings, in VASP (155 atoms): 3,044 s on 32 vCPUs (Intel Xeon)."]}